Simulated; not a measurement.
{"formula": "Fe3RhPd4", "space_group": "Pmma", "property": "plasma frequency and Fermi velocity", "method": {"name": "r²SCAN", "program": "The DFT code and BoltzTraP2 26.3.1", "known_error": "In our tests on 28 metals, its plasma frequencies missed the measured ones by 13% in the median and were mostly too high, most of all in the magnets Fe and FeSn, at 1.7 and 2.6 times the measured."}, "notes": ["BoltzTraP2 interpolated the bands from 2784 irreducible k-points. The sums over the Fermi surface are at 300 K, without spin–orbit coupling. The plasma frequency is Drude's, unscreened. All electrons are taken to have one mean free path λ, which isn't calculated. Correlations that make electrons heavier are left out.", "These are the figures of the magnetic order that is given, and can change much with that order.", "The remaining notes are on the crystal's structure and ground state.", "r²SCAN puts the magnetic metals Cr, Fe and Co too low in energy beside many of their compounds, so one that has been made can seem unstable, most of all where that element is among its competing phases.", "r²SCAN can give a metal moments that are too large, or that the real one lacks, and can choose the wrong order."], "caution": "The crystal's structure or ground state is in some doubt; see the notes after the results.", "values": {"plasma_frequency_eV": 4.41, "rms_fermi_velocity_1e5_m_per_s": 4.39, "resistivity_times_mean_free_path_1e-16_ohm_m2": 14.1, "lowest_plasma_frequency_eV": 4.2, "highest_plasma_frequency_eV": 4.67, "resistivity_times_mean_free_path_along_best_axis_1e-16_ohm_m2": 12.9, "resistivity_times_mean_free_path_along_worst_axis_1e-16_ohm_m2": 15.4, "spin_polarisation_of_current_percent": 64}, "structure": {"cell": {"a": 8.806, "b": 5.384, "c": 4.696}, "sites": [["Fe", "2a", 0, 0, 0], ["Fe", "2e", 0.25, 0, 0.328], ["Fe", "2f", 0.25, 0.5, 0.3192], ["Rh", "2b", 0, 0.5, 0], ["Pd", "4h", 0, 0.2481, 0.5], ["Pd", "4k", 0.25, 0.2495, 0.8353]], "relaxed_in": "r²SCAN", "starting_structure": "a calculated one from the Alexandria database"}, "ground_state": {"method": "r²SCAN", "program": "dft", "energy_above_hull_meV_per_atom": 84, "magnetic_order": "ferromagnetic"}, "notes_on_the_results": {"notes": ["The plasma frequency is 4.67 eV along b, 4.36 along c and 4.20 along a, with a root mean square of 4.41.", "The resistivity times λ is 12.9 × 10⁻¹⁶ Ω m² along b, 14.1 along c and 15.4 along a, with a harmonic mean of 14.1.", "The mean plasma frequency is 3.99 eV for the majority spin and 1.87 eV for the minority spin, which add in squares. In these sums the two spins have 0.15 and 0.39 states per eV and atom, with root-mean-square velocities of 7.65 and 2.18 × 10⁵ m/s. With one relaxation time, the current's spin polarisation is 64%, in favour of the majority spin.", "The remaining notes are on the crystal's structure and ground state.", "The ground state leaves out spin–orbit coupling, which is strong on Rh, and can change or remove the moments, and with them the order and any gap."]}, "run_times": {"this_property": ["r²SCAN single point with band energies, 29 runs (16 atoms, 392 k-points, spin-polarised): from 37 s (bands at 72 k-points) to 1.7 min (bands at 232 k-points) on 16 vCPUs, summing to 33 min.", "BoltzTraP2, band interpolation and Boltzmann transport, 5 runs (16 atoms): from 20 s (21 bands, 72 irreducible k-points) to 57 s (22 bands, 2,784 irreducible k-points) on 4 vCPUs (Intel Xeon), summing to 2.5 min.", "Together these used 9.0 vCPU-hours."]}}